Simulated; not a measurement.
{"title": "The residual resistivity of Ta2N (anti-CdI2 type) with Ti on sites of Ta, 12.1 for each 100 of all its sites, which is 18% of its Ta sites", "composition, at.%": {"Ta": 54.5, "N": 33.3, "Ti": 12.1}, "the perfect crystal": "Ta2N (anti-CdI2 type), P-3m1 (164)", "series": ["The residual resistivity of Ta2N (anti-CdI2 type) with Ti on sites of Ta", "The residual resistivity of Ta2N (anti-CdI2 type) with defects, about 12 for each 100 of all the crystal's sites", "The residual resistivity of nitrides with Ti on sites of the other element, about 12 for each 100 of all the crystal's sites"], "method": "The Kubo–Greenwood formula, summed by our own script on the levels and velocities of plane-wave PAW DFT in VASP 6.6.1, in r²SCAN, PBEsol and LDA, all on structures that PBEsol relaxed at 520 eV on 2×2×2 k-points. Each method has one self-consistent run on each cell, on 8 other inequivalent k-points, at 400 eV, with a Gaussian smearing of 0.1 eV and the PBE PAW datasets N, Ti_pv and Ta. The runs have no spin, and no moments were tried. A periodic cell conducts perfectly by itself, so each one's conductivity, as a mean over directions, was summed with an added scattering rate η of 0.1 to 0.5 eV (a Lorentzian's half width), and fitted to 1/(ρ + aη) + cη. The result is the cells' mean ρ, and the extrapolation is our own. The atoms are at rest, so it leaves out phonons, as well as grain boundaries, surfaces, spin–orbit coupling and localisation beyond the cell.", "structures found by": "Three supercells of different shapes each had 132 Ta and 66 N sites. In each, 24 random Ta atoms were replaced by Ti. Each cell was shaken and relaxed on the learned potential PET-MAD, and PBEsol then relaxed its atoms and its cell. The disorder is frozen in, and wasn't annealed. We didn't calculate whether the crystal would hold so much, or would hold it in this form, so a real film may instead have other defects, clusters or a second phase.", "our tests": "We compared about 680 of our results with about 3 defects for each 100 sites, in PBEsol, with the dilute limit by another method and program, which they needn't match exactly. In hosts with ample carriers, about 530 defects with no spin gave a median of 0.99 times that limit, with four fifths between 0.78 and 1.22 times, and all between 0.3 and 2.5. Another 70 weak scatterers, whose limit is under 5 µΩ·cm, gave 0.8 to 2.3 times, and 34 that were run with spin 0.2 to 1.9. In semimetals and other hosts with few carriers, 46 gave 0.1 to 3.3 times. That leaves out the cases that we call unresolved and ten whose guests lay in another place, and no larger amount was compared. The functionals share these errors, so their spread is no bound on them.", "lab check": "This method narrowly passed its lab check on crystals. r²SCAN (or PBEsol, for three with moments) was off by a factor of 1.32 on average, where our limit for passing is 1.35, against the measured residual resistivities of 21 crystals with 2 to 26% of vacancies or solutes. It gave 0.6 to 1.3 times the measured value, but 3.5 times for one nitride whose perfect crystal is unstable. It put in the right order all ten pairs that differ only in amount, and whose measured values differ by over 20%. None had interstitials or exchanged atoms, and none was of NiAl, TiN, Ru, Mo, Rh or Ir.", "doubts": ["The perfect crystal should give zero, but gives 1.1 µΩ·cm in r²SCAN, 1.0 µΩ·cm in PBEsol and 1.0 µΩ·cm in LDA, as the fit can take low transitions between a crystal's own bands for scattering. This value may be too high by about as much.", "Some of these results are doubtful; see the notes after them."], "the methods' range, as % of their mean": 8, "each element's rough share of the states at the Fermi level within the atoms' spheres, in r²SCAN, %": {"Ta": 76, "N": 4, "Ti": 19}, "the first cell": {"vectors, Å": [[6.118, -5.285, 9.602], [9.177, 10.593, 0.013], [-7.65, 7.959, 9.62]], "atoms, Å": [["N", 9.16, 10.59, 0.02], ["N", -1.55, 2.64, 4.81], ["N", -1.54, 2.65, 9.61], ["N", -1.52, 2.66, 14.41], ["N", -3.06, 5.3, 9.61], ["N", -3.08, 5.34, 14.44], ["N", -4.59, 7.95, 9.62], ["N", 4.58, -2.63, 9.62], ["N", 3.05, 0.0, 4.81], ["N", 3.06, 0.01, 9.62], ["N", 3.04, 0.03, 14.4], ["N", 1.52, 2.62, 4.79], ["N", 1.54, 2.68, 9.64], ["N", 1.53, 2.63, 14.4], ["N", -0.03, 5.32, 4.79], ["N", 0.03, 5.3, 9.63], ["N", 0.0, 5.31, 14.42], ["N", -1.52, 7.96, 9.62], ["N", -1.56, 7.95, 14.44], ["N", -3.06, 10.61, 9.63], ["N", 7.64, -2.62, 9.61], ["N", 6.11, 0.05, 9.63], ["N", 4.58, 2.66, 4.82], ["N", 4.61, 2.64, 9.64], ["N", 4.59, 2.67, 14.41], ["N", 3.05, 5.35, 4.82], ["N", 3.04, 5.3, 9.64], ["N", 3.09, 5.29, 14.42], ["N", 1.57, 7.95, 4.82], ["N", 1.54, 8.0, 9.62], ["N", 1.54, 7.97, 14.42], ["N", 0.04, 10.59, 9.63], ["N", -1.53, 13.27, 9.63], ["N", 9.17, 0.03, 9.61], ["N", 7.65, 2.66, 4.81], ["N", 7.65, 2.69, 9.63], ["N", 6.12, 5.31, 4.83], ["N", 6.15, 5.31, 9.64], ["N", 6.11, 5.29, 14.43], ["N", 4.59, 7.99, 4.82], ["N", 4.59, 7.99, 9.63], ["N", 4.61, 7.98, 14.4], ["N", 3.08, 10.61, 4.84], ["N", 3.08, 10.61, 9.63], ["N", 3.06, 10.65, 14.44], ["N", 1.56, 13.24, 9.64], ["N", -0.02, 15.91, 9.63], ["N", 10.68, 2.7, 9.62], ["N", 9.2, 5.29, 4.82], ["N", 9.19, 5.28, 9.62], ["N", 7.64, 8.0, 4.81], ["N", 7.64, 7.96, 9.61], ["N", 7.65, 7.95, 14.42], ["N", 6.11, 10.56, 4.83], ["N", 6.07, 10.6, 9.62], ["N", 6.11, 10.59, 14.41], ["N", 4.57, 13.25, 4.84], ["N", 4.56, 13.21, 9.62], ["N", 4.55, 13.24, 14.44], ["N", 3.06, 15.89, 9.63], ["N", 12.19, 5.3, 9.62], ["N", 10.67, 7.96, 4.8], ["N", 10.7, 7.92, 9.6], ["N", 9.17, 10.57, 4.81], ["N", 9.16, 10.6, 9.63], ["N", 9.22, 10.61, 14.42], ["Ti", 1.52, 0.88, 3.63], ["Ti", 4.58, -0.88, 5.98], ["Ti", 4.58, 0.9, 13.23], ["Ti", 1.53, 4.42, 10.79], ["Ti", 6.13, 1.79, 10.8], ["Ti", 4.59, 4.42, 15.59], ["Ti", 3.06, 7.08, 5.99], ["Ti", 1.55, 9.73, 10.79], ["Ti", 9.18, 3.56, 8.44], ["Ti", 7.66, 4.42, 10.79], ["Ti", 4.6, 9.72, 5.99], ["Ti", 4.57, 9.73, 10.79], ["Ti", 6.13, 8.84, 13.24], ["Ti", 3.07, 12.37, 6.0], ["Ti", 4.58, 11.48, 8.43], ["Ti", 3.06, 12.35, 10.79], ["Ti", 3.05, 12.38, 15.61], ["Ti", 9.16, 8.85, 3.64], ["Ti", 10.69, 4.43, 10.79], ["Ti", 6.12, 8.84, 3.64], ["Ti", 10.7, 6.18, 8.44], ["Ti", 7.63, 9.72, 5.99], ["Ti", 4.59, 15.0, 6.0], ["Ti", 1.54, 0.89, 13.23], ["Ta", -0.01, 1.76, 1.24], ["Ta", -1.54, 4.42, 6.03], ["Ta", 0.0, 3.54, 8.4], ["Ta", -1.53, 4.42, 10.83], ["Ta", 0.01, 3.54, 13.18], ["Ta", -1.54, 4.43, 15.65], ["Ta", -0.01, 3.56, 18.01], ["Ta", -3.06, 7.07, 10.85], ["Ta", -1.53, 6.2, 13.2], ["Ta", 6.11, -1.74, 8.38], ["Ta", -4.59, 9.72, 10.85], ["Ta", 4.58, 0.89, 3.58], ["Ta", 4.58, -0.86, 10.85], ["Ta", 0.0, 3.54, 3.59], ["Ta", 3.05, 1.76, 6.03], ["Ta", 4.59, 0.9, 8.39], ["Ta", 3.06, 1.78, 10.86], ["Ta", 3.07, 1.77, 15.63], ["Ta", -1.52, 6.19, 8.39], ["Ta", 1.52, 4.42, 6.03], ["Ta", 3.07, 3.55, 8.4], ["Ta", 3.07, 3.54, 13.18], ["Ta", 1.54, 4.42, 15.65], ["Ta", -3.05, 8.85, 8.39], ["Ta", 0.0, 7.08, 6.03], ["Ta", 1.54, 6.2, 8.39], ["Ta", 0.02, 7.07, 10.84], ["Ta", 1.54, 6.2, 13.19], ["Ta", -0.01, 7.08, 15.64], ["Ta", 1.53, 6.22, 18.0], ["Ta", -1.51, 9.73, 10.85], ["Ta", -0.01, 8.85, 13.2], ["Ta", 6.12, 1.77, 6.04], ["Ta", 7.64, 0.92, 8.39], ["Ta", 4.59, 4.42, 1.23], ["Ta", 6.12, 3.55, 3.58], ["Ta", 7.63, -0.86, 10.84], ["Ta", 3.05, 3.54, 3.6], ["Ta", 1.52, 6.2, 3.58], ["Ta", 4.57, 4.43, 6.04], ["Ta", 6.13, 3.55, 8.4], ["Ta", 4.59, 4.42, 10.84], ["Ta", 6.12, 3.55, 13.18], ["Ta", 0.01, 8.84, 8.38], ["Ta", 4.59, 6.2, 8.39], ["Ta", 3.06, 7.08, 10.84], ["Ta", 4.6, 6.2, 13.19], ["Ta", 3.07, 7.07, 15.64], ["Ta", -1.52, 11.49, 8.4], ["Ta", 1.55, 9.72, 6.04], ["Ta", 3.07, 8.86, 8.38], ["Ta", 3.07, 8.86, 13.18], ["Ta", 1.54, 9.73, 15.65], ["Ta", 3.05, 8.88, 18.0], ["Ta", 0.01, 12.36, 10.84], ["Ta", 1.53, 11.5, 13.18], ["Ta", 6.11, 7.08, 1.25], ["Ta", 7.65, 6.21, 3.6], ["Ta", 9.17, 1.8, 10.84], ["Ta", 4.59, 6.21, 3.6], ["Ta", 7.65, 4.43, 6.05], ["Ta", 3.08, 8.84, 3.58], ["Ta", 6.1, 7.1, 6.03], ["Ta", 7.67, 6.18, 8.39], ["Ta", 6.11, 7.07, 10.85], ["Ta", 7.66, 6.2, 13.19], ["Ta", 6.12, 7.08, 15.64], ["Ta", 1.54, 11.48, 8.39], ["Ta", 6.11, 8.84, 8.38], ["Ta", 4.58, 9.73, 15.65], ["Ta", 0.01, 14.13, 8.4], ["Ta", 4.59, 11.49, 13.19], ["Ta", 12.22, 3.55, 8.39], ["Ta", 1.52, 15.01, 10.87], ["Ta", 3.05, 14.16, 13.2], ["Ta", 7.63, 9.71, 1.26], ["Ta", 9.16, 7.08, 6.05], ["Ta", 9.17, 7.05, 10.84], ["Ta", 4.59, 11.48, 3.59], ["Ta", 9.18, 8.83, 8.39], ["Ta", 7.63, 9.72, 10.86], ["Ta", 9.18, 8.85, 13.21], ["Ta", 7.65, 9.72, 15.64], ["Ta", 3.07, 14.12, 8.39], ["Ta", 6.1, 12.35, 6.05], ["Ta", 7.63, 11.48, 8.39], ["Ta", 6.1, 12.36, 10.84], ["Ta", 7.65, 11.48, 13.2], ["Ta", 6.1, 12.37, 15.65], ["Ta", 7.65, 11.5, 18.01], ["Ta", -3.07, 3.54, 8.38], ["Ta", 4.58, 15.0, 10.85], ["Ta", 6.1, 14.15, 13.22], ["Ta", 12.23, 7.07, 6.04], ["Ta", 13.75, 6.19, 8.39], ["Ta", -6.12, 7.07, 10.86], ["Ta", -4.6, 6.21, 13.2], ["Ta", 12.22, 7.06, 10.84], ["Ta", 7.64, 11.46, 3.6], ["Ta", 1.51, -0.88, 6.03], ["Ta", 3.05, -1.76, 8.38], ["Ta", 10.7, 9.71, 10.85], ["Ta", 3.05, -1.73, 13.2], ["Ta", -0.01, 1.76, 6.03], ["Ta", 1.53, 0.9, 8.39], ["Ta", 0.0, 1.78, 10.84], ["Ta", 0.01, 1.76, 15.64], ["Ta", -4.59, 6.19, 8.39]]}, "notes_on_the_results": {"doubts": ["In r²SCAN, PBEsol and LDA a higher range of η moves the value by over 20%.", "Spin–orbit coupling, which these values lack, could matter for so weak a scatterer, as the cells have 5d atoms. We haven't sized it here, but in our other runs it raised some such defects' resistivities in other hosts by half or more."]}, "run_times": ["relaxations with the learned potential PET-MAD, and not DFT, 4 runs (198 atoms): 32 to 35 s each on 4 vCPUs (AMD EPYC, Intel Xeon).", "PBEsol relaxation, in VASP, 4 runs (198 atoms): 2,072 to 2,709 s each on 32 vCPUs (AMD EPYC, Intel Xeon).", "r²SCAN single point with optical matrix elements, in VASP, 6 runs (198 atoms): 1,182 to 2,784 s each on 32 vCPUs (AMD EPYC, Intel Xeon).", "PBEsol single point with optical matrix elements, in VASP, 6 runs (198 atoms): 949 to 1,913 s each on 32 vCPUs (AMD EPYC, Intel Xeon).", "LDA single point with optical matrix elements, in VASP, 6 runs (198 atoms): 1,019 to 2,376 s each on 32 vCPUs (AMD EPYC, Intel Xeon)."]}